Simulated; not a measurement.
{"formula": "Tl2PuTa3O12", "space_group": "R-3m", "property": "refractive index and optical absorption", "method": {"name": "r²SCAN by independent particles, moved to HSE06's gap, without excitons, local fields, phonons or spin–orbit coupling", "program": "dft", "known_error": "We have no test on magnets, and in our tests on 54 other crystals with direct gaps over 1.2 eV, it missed the refractive index measured below the gap by 3% on average."}, "notes": ["In a magnet one shift for all transitions is crude, and those within an ion's own shell, which colour many such crystals, are missing. With Tl and Pu, spin–orbit coupling could lower the edge by anything from almost nothing to about 1.2 eV, and no value from this spectrum is corrected for that. If p, d or f levels of Tl and Pu form a band edge, spin–orbit coupling mixes them, which can brighten a weak or forbidden transition, though not one that parity forbids. r²SCAN misplaces the f levels of Pu, so the transitions from or to them are unreliable.", "Spin–orbit coupling, which is left out, splits a partly filled f shell, and may change the gap and this spectrum markedly.", "The onsets share the error of HSE06's gap. We have no test on such magnets, and in our tests on four magnetic dioxides of actinides HSE06 missed the measured gap by 0.3 eV on average.", "The remaining notes are on the crystal's structure and ground state.", "A partly filled 5f shell has several states in r²SCAN, and a calculation can end in one that is up to 0.1 eV per atom above the lowest, with another gap and another ranking of the magnetic orders.", "r²SCAN puts the filled 5f levels of plutonium too high and the empty ones too low, so the real gap may be much wider than r²SCAN's, as it was by 1.5 to 2 eV in our tests of three dioxides.", "With spin–orbit coupling a gap in r²SCAN is usually too narrow, so it needn't be nearer the real one than the gap without.", "r²SCAN can choose the wrong magnetic order, or give one to a crystal that really has none."], "caution": "The crystal's structure or ground state is in some doubt; see the notes after the results.", "structure": {"cell": {"a": 7.373, "c": 18.663}, "sites": [["Tl", "6c", 0, 0, 0.4032], ["Pu", "3a", 0, 0, 0], ["Ta", "9d", 0.5, 0, 0.5], ["O", "18h", 0.1266, 0.8734, 0.1857], ["O", "18h", 0.1269, 0.8731, 0.9378]], "relaxed_in": "r²SCAN", "starting_structure": "a calculated one from the Alexandria database"}, "values": {"refractive_index_at_long_wavelengths": 2.25, "electronic_permittivity": 5.05, "refractive_index_at_589_nm": 2.4, "refractive_index_at_589_nm_by_polarisation": {"across c": 2.38, "along c": 2.43}, "birefringence_at_long_wavelengths": 0.028, "birefringence_at_589_nm": 0.056, "abbe_number": null, "onset_of_direct_absorption_at_1_per_μm_eV": 2.8, "onset_above_band_gap_eV": 0.38, "onset_of_direct_absorption_at_10_per_μm_eV": 3.17, "direct_absorption_at_589_nm_per_μm": 0, "efficiency_of_an_ideal_solar_cell_0.5_μm_thick_by_direct_absorption_percent": 6.4}, "ground_state": {"method": "r²SCAN", "program": "dft", "energy_above_hull_meV_per_atom": 100, "magnetic_order": "antiferromagnetic"}, "notes_on_the_results": {"notes": ["Every transition is moved up by 1.02 eV, which makes the least direct gap 2.44 eV, as in HSE06. The band gap in HSE06 is 2.42 eV, and without phonons nothing is absorbed between the two.", "The transition across r²SCAN's least direct gap is forbidden or nearly so: its Kane energy 2|p|²/m is under 0.01 eV. The first transition at that point whose mean Kane energy is 1 eV or more lies 1.86 eV higher.", "Direct absorption that is under 1 per μm, but can still matter in a thick piece, begins at the least direct gap of 2.44 eV.", "The polarisations' onsets lie close together: their spread, from where one reaches 1 per μm to where all do, is 0.03 eV.", "Up to 9 eV, the mean ε₂, smoothed by 0.1 eV, has peaks of 4.0 at 3.5 eV, 3.5 at 4.4 eV and 8.6 at 6.6 eV.", "The mean index rises by 0.1586 from 656 to 486 nm, for an Abbe number of 8.8, which doesn't count, since the crystal absorbs at or near those wavelengths.", "Sunlight (AM1.5G) offers 7.2 mA/cm² above the band gap of 2.42 eV, of which a film 500 nm thick on a mirror, with no reflection at its front, absorbs 3.3. With only the radiative loss of a perfect absorber with that gap, a film's efficiency would be 6.4%.", "The remaining notes are on the crystal's structure and ground state.", "The ground state's moments on plutonium are the spins alone, without the orbital moments that spin–orbit coupling brings. The real moments on plutonium, and their order, may be quite different, or they may vanish.", "The ground state's band edges weren't searched for again with spin–orbit coupling, so its gap with that may be too wide."]}, "run_times": {"this_property": ["HSE06 single point with band energies, 2 runs (36 atoms, 16 k-points, bands at 3 k-points, spin-polarised): 4.3 to 5.2 min each on 32 vCPUs (Intel Xeon).", "PBEsol+U single point, 2 runs (36 atoms, 4 k-points, spin-polarised): 20 to 27 s each on 4 vCPUs (Intel Xeon).", "PBEsol+U search for the lowest filling of the orbitals (36 atoms, 4 k-points, spin-polarised, light settings): 62 s on 4 vCPUs (Intel Xeon).", "r²SCAN single point with independent-particle optics, 2 runs (36 atoms, 64 k-points, spin-polarised): 43 s (1 k-point for the optics, 102 empty bands) and 16 min (173 empty bands, k·p interpolation between the k-points) on 16 vCPUs (Intel Xeon).", "Together these used 9.7 vCPU-hours."]}}